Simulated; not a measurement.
{"formula": "Sc2MgNb", "space_group": "Cmmm", "property": "optical response and colour of a metal", "method": {"name": "r²SCAN", "program": "dft", "known_error": "In our tests on 21 metals, its reflectance near 633 nm missed the measured one by 4 percentage points in the median, but by 19 to 28 in copper, TiN and AuAl₂, and in an earlier test by 38 in VN."}, "notes": ["The spectrum is that of independent particles, without local fields or spin–orbit coupling. The free electrons' damping isn't calculated, but taken as 0.1 eV. The transitions between bands are smeared by 0.1 eV, and their lifetimes, which would smooth peaks and dips, are left out.", "A reflectance is a flat surface's at normal incidence, and the colour is that of its mirror reflection in daylight. They and ε are means over polarisations. The film is free-standing and has that mean ε, and the sunlight is AM1.5G. The sphere is far smaller than the wavelength, and a value for a range is a mean over photon energy. The dip is the lowest clear local minimum from 390 to 750 nm, and its place is only rough.", "The lowest plasmon is taken as the first energy at which ε₁ rises through zero with an ε₂ under 2, or under 5 if that zero is sharp. The strongest peak of energy loss can lie far higher. Over 8 eV ε₁ often grazes zero, so the plasmon can be many eV wide, and another zero could have counted. Its energy hasn't been tested against measurement."], "structure": {"cell": {"a": 3.97, "b": 4.577, "c": 9.665}, "sites": [["Sc", "4k", 0, 0, 0.2703], ["Mg", "2b", 0.5, 0, 0], ["Nb", "2c", 0.5, 0, 0.5]], "relaxed_in": "r²SCAN", "starting_structure": "a calculated one from the Alexandria database"}, "values": {"unscreened_plasma_energy_of_free_electrons_eV": 3.83, "least_unscreened_plasma_energy_over_polarisations_eV": 3.23, "polarisation_of_plasmon_and_onset": "along a", "lowest_plasmon_eV": 12.77, "interband_onset_eV": null, "reflectance_percent": {"450 nm": 54, "550 nm": 58, "633 nm": 58, "650 nm": 58}, "permittivity_at_633_nm": {"ε1": -4.0, "ε2": 19}, "dip_in_reflectance": {"wavelength_nm": 480, "reflectance_percent": 51}, "interband_ε2": {"0.5 eV": 60, "0.75 eV": 54, "1 eV": 40, "1.25 eV": 26, "1.5 eV": 24, "2 eV": 19, "3 eV": 11, "5 eV": 6.8}, "plasmonic_quality_−ε1/ε2_at_633_nm": 0.21, "colour_CIELAB": {"L*": 80, "a*": 1, "b*": 4, "C*": 4}, "sunlight_absorbed_by_an_opaque_piece_percent": 39, "daylight_through_a_10_nm_film_percent": 26, "width_of_hyperbolic_range_eV": 0.0, "absorption_of_a_small_sphere_in_water_um2_per_um3": {"400 to 700 nm": 18, "700 to 1350 nm": 5.3}, "mean_interband_ε2_from_800_to_2500_nm": 39}, "ground_state": {"method": "r²SCAN", "program": "dft", "energy_above_hull_meV_per_atom": 75, "magnetic_order": "none"}, "notes_on_the_results": {"notes": ["The free electrons' plasma energy is 3.83 eV (4.1 along a, 4.1 along b and 3.2 along c). The plasmon is given for light polarised along a, where the crystal conducts best. That polarisation's ε₁ first rises through zero at 3.47 eV, but with an ε₂ of 11 that is too damped to count as a plasmon. The lowest zero that is sharp, or has little loss, is the plasmon at 12.77 eV.", "Up to 8 eV, the mean ε₂ of the transitions between bands has a local peak of 4.5 at 6.6 eV. For light polarised along a, the ε₂ of the transitions between bands is already over 1 at 0.3 eV, the lowest energy that is looked at, so no onset is given. A clear window, in which it stays under 1 just above the plasmon, is looked for only where the plasmon lies under 5 eV.", "At 633 nm, by axis, ε is −1.5 + 20i along a, −11 + 17i along b and 1.0 + 19i along c. Depending on the polarisation, it reflects 55% along a, 67% along b and 52% along c, a contrast of 15 points.", "The absorption of a small sphere of it in water has no strong, clear peak between 0.5 and 5 eV, but rises to 76 μm² per μm³ by 5 eV. The sphere's plasmon needs ε₁ near −3.5 and a small ε₂.", "From 4.01 eV to 4.39 eV, ε₁ is negative for one polarisation and positive for another, and that is the widest of several such stretches. But to count as hyperbolic it has to be larger in size than ε₂ in both, and no such range is 0.05 eV wide. Within that stretch it comes nearest at 4.20 eV, where ε is −2.7 + 12i along a, −3.7 + 9.2i along b and 1.6 + 8.5i along c."]}, "run_times": {"this_property": ["r²SCAN single point with independent-particle optics (4 atoms, 726 k-points, 363-point k-mesh for the optics, 65 bands, k·p interpolation between the k-points): 50 s on 4 vCPUs (AMD EPYC)."]}}